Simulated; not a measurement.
{"formula": "BaCuInS3", "space_group": "Cmcm", "property": "elastic stiffness", "method": {"name": "r²SCAN, from the stresses under strains of about 1% with the atoms relaxed, at 0 K", "program": "dft", "known_error": "In our tests of r²SCAN on semiconductors and insulators without moments, the bulk modulus was typically 6% from the measured one (167 crystals), and the shear modulus 4%, mostly too high (57)."}, "notes": ["The constants are the independent ones, in Voigt's notation, with x along a and y in the plane of a and b.", "The first three moduli are a polycrystal's, as Hill's means of Reuss's and Voigt's bounds, and they give the sound speeds and the Debye temperature. The hydrostatic bulk modulus is a single crystal's, in the limit of zero pressure. The minimum conductivity is Cahill's estimate of what vibrations alone would carry in the same solid fully disordered, at high temperature, and isn't the crystal's.", "An elastically stable crystal can still have unstable vibrations.", "The remaining notes are on the crystal's structure and ground state.", "r²SCAN puts Cu's and Ag's filled d levels too high, so such a compound's gap is typically 0.6 to 1.1 eV too narrow, and can close."], "values": {"bulk_modulus_GPa": 57.9, "shear_modulus_GPa": 25.9, "young_modulus_GPa": 67.7, "poisson_ratio": 0.31, "elastically_stable": true, "elastic_constants_GPa": {"C11": 125, "C12": 39.0, "C13": 31.7, "C22": 83.0, "C23": 39.1, "C33": 98.0, "C44": 16.5, "C55": 23.0, "C66": 30.6}, "density_g_per_cm3": 5.13, "hydrostatic_bulk_modulus_GPa": 57.4, "bulk_modulus_bounds_GPa": [57.4, 58.4], "shear_modulus_bounds_GPa": [24.7, 27.1], "universal_anisotropy_index": 0.51, "bulk_over_shear_modulus": 2.23, "young_moduli_along_x_y_z_GPa": [105, 61.4, 77.9], "linear_compressibilities_along_x_y_z_per_TPa": [4.22, 7.27, 5.94], "longitudinal_sound_speed_km_per_s": 4.25, "transverse_sound_speed_km_per_s": 2.25, "mean_sound_speed_km_per_s": 2.51, "debye_temperature_K": 266, "minimum_lattice_thermal_conductivity_W_per_m_K": 0.62}, "structure": {"cell": {"a": 3.962, "b": 13.2, "c": 10.195}, "sites": [["Ba", "4c", 0, 0.2548, 0.25], ["Cu", "4c", 0, 0.5375, 0.25], ["In", "4a", 0, 0, 0], ["S", "4c", 0, 0.9388, 0.25], ["S", "8f", 0, 0.3712, 0.5538]], "relaxed_in": "r²SCAN", "starting_structure": "a calculated one from the Alexandria database"}, "ground_state": {"method": "r²SCAN", "program": "dft", "energy_above_hull_meV_per_atom": 46, "magnetic_order": "none"}, "run_times": {"this_property": ["r²SCAN relaxation in a fixed cell for the elastic constants, 7 runs (12 atoms, 192 k-points): from 12 s (2 steps) to 25 s (5 steps) on 16 vCPUs (AMD EPYC), summing to 2.5 min.", "r²SCAN single point for the elastic constants (12 atoms, 192 k-points): 11 s on 4 vCPUs (AMD EPYC).", "Together these used 41 vCPU-minutes."]}}